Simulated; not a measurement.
{"formula": "Eu3Sb4S9", "space_group": "Pnma", "property": "a calculation that gave no result", "of": "relaxed structure and ground state", "method": {"name": "rVV10", "program": "VASP 6.6.1", "in_general": "The crystal is relaxed with density functional theory in VASP, a plane-wave PAW code, using rVV10, a nonlocal van der Waals functional, with spin. DFT starts from a learned potential's guess (PET-MAD or PET-OMat) where that lies near the starting structure, and from the starting structure too where the guess goes far. A few collinear magnetic orders are tried wherever a moment survives, and the relaxation keeps the starting symmetry unless such an order lowers it. All this is at 0 K, for perfectly ordered crystals, without zero-point energy, spin–orbit coupling or a Hubbard U. VASP gives the energies, forces and stresses, and our own optimiser moves the atoms and the cell, with the stress corrected for the finite cutoff."}, "notes": ["Its times may leave out other runs that it had begun."], "structure": {"relaxed_in": null, "starting_structure": "a measured one from the Crystallography Open Database", "before_relaxation": {"space_group": "Pnma", "cell": {"a": 16.495, "b": 4.031, "c": 23.843}, "sites": [["Eu", "4c", 0.057, 0.25, 0.2335], ["Eu", "4c", 0.1222, 0.25, 0.0543], ["Eu", "4c", 0.3259, 0.25, 0.1731], ["Sb", "4c", 0.0879, 0.25, 0.8936], ["Sb", "4c", 0.1681, 0.25, 0.5052], ["Sb", "4c", 0.2542, 0.25, 0.8208], ["Sb", "4c", 0.4714, 0.25, 0.894], ["S", "4c", 0.0394, 0.25, 0.6956], ["S", "4c", 0.1372, 0.25, 0.3486], ["S", "4c", 0.2498, 0.25, 0.59], ["S", "4c", 0.2533, 0.25, 0.9647], ["S", "4c", 0.2971, 0.25, 0.7237], ["S", "4c", 0.3653, 0.25, 0.3006], ["S", "4c", 0.4369, 0.25, 0.0672], ["S", "4c", 0.4384, 0.25, 0.4635], ["S", "4c", 0.4481, 0.25, 0.6381]]}}, "notes_on_the_results": {"notes": ["It was stopped before it finished."]}, "run_times": {"this_calculation": ["The learned potential PET-OMat, first guess at the structure, which DFT may not use (64 atoms): 12 s on 4 vCPUs (AMD EPYC).", "VASP, rVV10 single point, 2 runs (64 atoms, 6 k-points, spin-polarised, light settings): 3.6 h each on 32 vCPUs (Intel Xeon).", "The learned potential PET-OMat, finite-difference Hessian to precondition DFT's relaxation, 2 runs (64 atoms): 17 to 18 s each on 4 vCPUs (AMD EPYC).", "VASP, rVV10 relaxation, unfinished, 2 runs (64 atoms, spin-polarised): 5.0 h (12 k-points) and 5.0 h (8 k-points) on 32 vCPUs.", "Together these used 552 vCPU-hours."]}}